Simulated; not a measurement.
{"film": "amorphous InGaZnO₄ (cooled at 270 K/ps)", "defect": "none", "method": "Plane-wave PAW DFT in VASP 6.6.1, with the potentials In_d, Ga_d_GW, Zn, O and H, at 450 eV, in a periodic amorphous cell of about 72 metal atoms, made self-consistent at the one k-point (¼, ¼, ¼). Each run begins with a rough one in PBEsol, which in a charged cell gives a BRMIX warning, as it starts from neutral atoms. Every run is a single point at a structure that r²SCAN relaxed in our DFT code, in a cell that a learned potential had quenched. r²SCAN and LAK are meta-GGAs, and HSE06 is a screened hybrid. A shift is a core electron's binding energy, as XPS sees it, less its element's mean in the perfect cell. An initial-state shift has no hole, and is that of the depth of r²SCAN's 1s level, for the metals too. A shift with the hole comes from the cost in total energy of taking an electron from one atom's O 1s, In 3d, Ga 2p or Zn 2p shell and out of the cell, while the valence electrons relax, without spin, and the atoms and the other core electrons are held. That cost less the 1s level's depth is set against its mean over eight O, or two atoms of that metal, drawn at random from the perfect cell, and the difference is added to the initial-state shift. So a cell's drawn atoms of one element have the same mean shift in every method, and the methods' agreement on the metals is partly by construction. The crystals were relaxed in r²SCAN in VASP, and then run likewise. In, Ga and Zn count as bonded to O within 2.65, 2.35 and 2.5 Å, and to H within 2.45, 2.2 and 2.25, and H to O within 1.3.", "film's_making": "The film is modelled by 8 cubic, periodic and stoichiometric cells of 168 atoms, with no surface and no hydrogen of their own. A learned potential cooled each from a melt, at 270 K/ps from 1,900 to 700 K, at no pressure. r²SCAN relaxed the cells to zero pressure, though a cube keeps a shear stress of about 1 GPa, and aged them: it put a vacancy (neutral, and +2) or a proton at each O, or a hydride beside each metal atom, relaxed, undid that and relaxed again, and kept any form that was over 0.04 eV lower with no O–O or metal–metal bond. A wider search can still find lower ones. A sputtered or ALD film isn't made so, and its structure may differ.", "known_errors": "An initial-state shift can have the wrong sign beside a defect: in our first 450 or so defects, r²SCAN's hole added 0.4 to 1.0 eV at a hydroxyl, and took 0.3 to 1.0 eV from a metal with trapped electrons, 0.2 ± 0.1 from a hydride's metal and 0.1 ± 0.2 from an O beside a vacancy. Beside a charged defect that was alone, with no free carriers, the shifts would be roughly 0.2 eV higher for each positive charge and lower for each negative one, which can be 100% of them, and that isn't added. The few drawn atoms leave the zero of the shifts with a hole unsure by about 0.04 eV, or 8% of a shift of 0.5 eV. In five defects' cells, a cutoff of 600 eV or four k-points moved r²SCAN's shifts by at most 0.01 eV, or 2% of their mean size. Between gases, such shifts were within about 5% of those of PySCF with all electrons, though each metal had only two or three gases. No larger cell was tried, and no second code has repeated a film.", "lab_check": "Against hydroxyls' measured O 1s shifts in eight crystalline hydroxides and oxyhydroxides, r²SCAN's were 14% (0.16 eV) off on average, mostly too small, which passes our bar of 25%. LAK's and HSE06's were 12% off. In amorphous InGaZnO₄, ZnGa₂O₄ and ZnAl₂O₄, seven separations of O 1s from a metal's line, less the same in that metal's own oxide, were 92% (0.23 eV) off in r²SCAN, which misses that bar, though the sources themselves scatter by 0.1 to 0.3 eV. The shifts of metal–metal bonds in GaSe and InSe had the right sign and were 33% too small, but are too few for a test. No shift at a vacancy or a hydride was checked.", "series": "XPS shifts: perfect cells of amorphous InGaZnO₄ (cooled at 270 K/ps)", "cell": {"name": "cell 6", "atoms": "In24 Ga24 Zn24 O96", "side_Å": 12.91, "film's_density_g/cm³": 5.75}, "atoms": [{"line": "In 3d of atom 7", "neighbours": "O at 2.10, 2.14, 2.21, 2.27, 2.33 and 2.45 Å; nearest metal In at 3.15 Å", "initial-state_shift_in_r²SCAN_eV": 0.29, "shift_with_the_hole_eV": {"r²SCAN": 0.24, "LAK": 0.27, "HSE06": 0.24}}, {"line": "In 3d of atom 8", "neighbours": "O at 2.04, 2.06, 2.10, 2.25 and 2.41 Å; nearest metal Ga at 3.29 Å", "initial-state_shift_in_r²SCAN_eV": -0.04, "shift_with_the_hole_eV": {"r²SCAN": 0.0, "LAK": -0.02, "HSE06": 0.0}}, {"line": "Ga 2p of atom 26", "neighbours": "O at 1.82, 1.83, 1.89 and 1.90 Å; nearest metal Ga at 2.81 Å", "initial-state_shift_in_r²SCAN_eV": -0.04, "shift_with_the_hole_eV": {"r²SCAN": -0.01, "LAK": -0.03, "HSE06": -0.02}}, {"line": "Ga 2p of atom 44", "neighbours": "O at 1.90, 1.92, 1.94, 1.97 and 2.02 Å; nearest metal Ga at 2.83 Å", "initial-state_shift_in_r²SCAN_eV": 0.18, "shift_with_the_hole_eV": {"r²SCAN": 0.14, "LAK": 0.16, "HSE06": 0.15}}, {"line": "Zn 2p of atom 58", "neighbours": "O at 1.91, 1.96, 1.99 and 2.03 Å; nearest metal Zn at 3.05 Å", "initial-state_shift_in_r²SCAN_eV": -0.58, "shift_with_the_hole_eV": {"r²SCAN": -0.53, "LAK": -0.54, "HSE06": -0.53}}, {"line": "Zn 2p of atom 70", "neighbours": "O at 1.93, 1.93, 1.96 and 2.12 Å; nearest metal In at 2.86 Å", "initial-state_shift_in_r²SCAN_eV": -0.19, "shift_with_the_hole_eV": {"r²SCAN": -0.24, "LAK": -0.23, "HSE06": -0.24}}, {"line": "O 1s of atom 75", "neighbours_(and_how_many_O_each_metal_has)": "Zn at 2.00 Å (4 O), In at 2.10 Å (6 O), In at 2.22 Å (6 O), In at 2.22 Å (6 O)", "initial-state_shift_in_r²SCAN_eV": -0.17, "shift_with_the_hole_eV": {"r²SCAN": -0.36, "LAK": -0.36, "HSE06": -0.37}}, {"line": "O 1s of atom 86", "neighbours_(and_how_many_O_each_metal_has)": "Ga at 1.85 Å (4 O), Ga at 1.89 Å (4 O), In at 2.09 Å (5 O)", "initial-state_shift_in_r²SCAN_eV": 0.29, "shift_with_the_hole_eV": {"r²SCAN": 0.42, "LAK": 0.45, "HSE06": 0.45}}, {"line": "O 1s of atom 87", "neighbours_(and_how_many_O_each_metal_has)": "Ga at 1.81 Å (4 O), In at 2.09 Å (6 O), In at 2.14 Å (6 O)", "initial-state_shift_in_r²SCAN_eV": -0.18, "shift_with_the_hole_eV": {"r²SCAN": -0.11, "LAK": -0.1, "HSE06": -0.11}}, {"line": "O 1s of atom 96", "neighbours_(and_how_many_O_each_metal_has)": "Zn at 1.89 Å (4 O), Zn at 1.90 Å (4 O), Zn at 1.99 Å (4 O), Zn at 2.10 Å (5 O)", "initial-state_shift_in_r²SCAN_eV": -0.14, "shift_with_the_hole_eV": {"r²SCAN": -0.15, "LAK": -0.2, "HSE06": -0.2}}, {"line": "O 1s of atom 101", "neighbours_(and_how_many_O_each_metal_has)": "Ga at 1.85 Å (4 O), Ga at 1.90 Å (4 O), Ga at 1.98 Å (5 O)", "initial-state_shift_in_r²SCAN_eV": 0.06, "shift_with_the_hole_eV": {"r²SCAN": 0.29, "LAK": 0.33, "HSE06": 0.31}}, {"line": "O 1s of atom 109", "neighbours_(and_how_many_O_each_metal_has)": "In at 2.05 Å (5 O), Zn at 2.09 Å (5 O), In at 2.11 Å (5 O), In at 2.45 Å (6 O)", "initial-state_shift_in_r²SCAN_eV": -0.27, "shift_with_the_hole_eV": {"r²SCAN": -0.47, "LAK": -0.48, "HSE06": -0.47}}, {"line": "O 1s of atom 132", "neighbours_(and_how_many_O_each_metal_has)": "Ga at 1.83 Å (4 O), Ga at 1.84 Å (4 O), In at 2.17 Å (5 O)", "initial-state_shift_in_r²SCAN_eV": 0.26, "shift_with_the_hole_eV": {"r²SCAN": 0.46, "LAK": 0.48, "HSE06": 0.49}}, {"line": "O 1s of atom 166", "neighbours_(and_how_many_O_each_metal_has)": "Zn at 1.96 Å (4 O), Zn at 2.02 Å (4 O), Zn at 2.06 Å (4 O), In at 2.22 Å (5 O)", "initial-state_shift_in_r²SCAN_eV": 0.4, "shift_with_the_hole_eV": {"r²SCAN": 0.13, "LAK": 0.12, "HSE06": 0.14}}], "initial-state_shifts_of_all_its_atoms_in_r²SCAN_eV": {"In": {"atoms": 24, "standard_deviation": 0.29, "least": -0.66, "most": 0.57, "mean_by_neighbours,_where_three_or_more_have_them": {"the 10 with 5 O": 0.05, "the 13 with 6 O": -0.06}}, "Ga": {"atoms": 24, "standard_deviation": 0.17, "least": -0.27, "most": 0.37, "mean_by_neighbours,_where_three_or_more_have_them": {"the 18 with 4 O": 0.0, "the 5 with 5 O": 0.02}}, "Zn": {"atoms": 24, "standard_deviation": 0.32, "least": -0.74, "most": 0.7, "mean_by_neighbours,_where_three_or_more_have_them": {"the 19 with 4 O": -0.02, "the 4 with 5 O": -0.08}}, "O": {"atoms": 96, "standard_deviation": 0.36, "least": -0.98, "most": 0.85, "mean_by_neighbours,_where_three_or_more_have_them": {"the 7 with Ga2Zn": -0.04, "the 3 with Ga2Zn2": 0.1, "the 4 with Ga3": 0.13, "the 8 with In2Ga": 0.05, "the 5 with In2GaZn": -0.07, "the 5 with In2Zn": -0.5, "the 7 with In2Zn2": -0.22, "the 4 with In3Ga": 0.42, "the 7 with In3Zn": -0.01, "the 9 with InGa2": 0.2, "the 5 with InGa2Zn": 0.36, "the 9 with InGaZn": -0.19, "the 7 with InGaZn2": 0.29, "the 3 with InZn3": 0.14}}}, "mean_binding_energy_of_O_1s_less_a_metal_line's,_less_the_same_in_its_crystalline_oxide_eV": {"In 3d, against In₂O₃": {"r²SCAN": 0.21, "LAK": 0.2, "HSE06": 0.16}, "Ga 2p, against β-Ga₂O₃": {"r²SCAN": -0.34, "LAK": -0.35, "HSE06": -0.35}, "Zn 2p, against ZnO": {"r²SCAN": -0.32, "LAK": -0.28, "HSE06": -0.26}}, "mean_seconds_for_one_hole_on_16_vCPUs,_with_the_last_two_starting_from_r²SCAN's_orbitals": {"the start in PBEsol": 304, "r²SCAN": 495, "LAK": 623, "HSE06": 2973}, "run_times": ["r²SCAN ground state, with core levels and field gradients, in VASP (168 atoms): 670 s on 16 vCPUs (Intel Xeon).", "single points with a core hole in r²SCAN, then LAK, then HSE06, in VASP, 14 runs (168 atoms): 3,227 to 7,428 s each on 16 vCPUs (AMD EPYC, Intel Xeon).", "LAK ground state, with core levels and field gradients, in VASP (168 atoms): 645 s on 16 vCPUs (Intel Xeon).", "HSE06 ground state, with core levels and field gradients, in VASP (168 atoms): 2,953 s on 16 vCPUs (Intel Xeon)."]}